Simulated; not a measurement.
{"formula": "ScMgGa", "space_group": "P6_3/mmc", "property": "plasma frequency and Fermi velocity", "method": {"name": "r²SCAN", "program": "The DFT code and BoltzTraP2 26.3.1", "known_error": "In our tests on 28 metals, its plasma frequencies missed the measured ones by 13% in the median and were mostly too high, most of all in the magnets Fe and FeSn, at 1.7 and 2.6 times the measured."}, "notes": ["BoltzTraP2 interpolated the bands from 144 irreducible k-points. The sums over the Fermi surface are at 300 K, without spin–orbit coupling. The plasma frequency is Drude's, unscreened. All electrons are taken to have one mean free path λ, which isn't calculated. Correlations that make electrons heavier are left out."], "caution": "The crystal's structure or ground state is in some doubt; see the notes after the results.", "structure": {"cell": {"a": 4.573, "c": 6.481}, "sites": [["Sc", "2a", 0, 0, 0], ["Mg", "2c", "1/3", "2/3", 0.25], ["Ga", "2d", "1/3", "2/3", 0.75]], "relaxed_in": "r²SCAN", "starting_structure": "a calculated one from the Alexandria database"}, "values": {"plasma_frequency_eV": 3.28, "rms_fermi_velocity_1e5_m_per_s": 3.5, "resistivity_times_mean_free_path_1e-16_ohm_m2": 19.4, "lowest_plasma_frequency_eV": 2.92, "highest_plasma_frequency_eV": 3.44, "resistivity_times_mean_free_path_along_best_axis_1e-16_ohm_m2": 19.1, "resistivity_times_mean_free_path_along_worst_axis_1e-16_ohm_m2": 20.0}, "ground_state": {"method": "r²SCAN", "program": "dft", "energy_above_hull_meV_per_atom": 54, "magnetic_order": "none"}, "notes_on_the_results": {"notes": ["The plasma frequency is 3.44 eV in the ab plane and 2.92 along c, with a root mean square of 3.28. On their own k-mesh, these sums have 0.65 states per eV and atom at the Fermi level.", "The resistivity times λ is 19.1 × 10⁻¹⁶ Ω m² in the ab plane and 20.0 along c, with a harmonic mean of 19.4.", "The remaining notes are on the crystal's structure and ground state.", "The crystal lies 54 meV per atom above another structure of this formula, one from OQMD in space group P6_3/mmc too but with its atoms arranged differently."]}, "run_times": {"this_property": ["r²SCAN single point with band energies, 2 runs (6 atoms, 486 k-points): 10 s (bands at 56 k-points) and 13 s (bands at 144 k-points) on 4 vCPUs (AMD EPYC).", "r²SCAN single point with band energies (6 atoms, 486 k-points, bands at 320 k-points): 7 s on 16 vCPUs (AMD EPYC).", "BoltzTraP2, band interpolation and Boltzmann transport, 2 runs (6 atoms, 4 bands): 7 s (56 irreducible k-points) and 9 s (144 irreducible k-points) on 4 vCPUs (AMD EPYC).", "Together these used 4.5 vCPU-minutes."]}}